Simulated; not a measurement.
{"property": "migration barrier of a dopant or an impurity", "host": "ZnSe", "host_structure": "zinc-blende", "guest": "Cr", "defect": "interstitial Cr", "charge": 2, "unpaired_electrons": 4, "choice_of_charge": "A rough first look in r²SCAN tried the charges +3, +2, +1 and 0. This one was taken as the lowest of those over part of the gap. It needn't be the stable one at a given Fermi level.", "definition": "The highest point of the lowest path that was found on which the guest can travel without end in at least one direction, counted from the defect's lowest form (a form is a relaxed local minimum), at a fixed charge and spin. As for diffusion in equilibrium, the path needn't pass through that form, though a guest that starts there has to get out of it first. The guest may take a host atom's site while that atom stays beside it (within 3.3 Å for the lowest form, unless the path has a lower one, and about 4.7 Å on the way, or 0.3 Å more in the larger cell). It leaves out the energy to form the defect, and any trapping at others.", "method": "Plane-wave PAW DFT in our DFT code, on the host's r²SCAN lattice, with the supercell fixed and all atoms free. Forms were relaxed from many starts and joined by climbing-image elastic bands, in r²SCAN at 420 eV, in 64 sites with 2×2×2 k-points. The search then went on from its low forms and hops in 128 sites with one mean-value k-point. In all it took 83 relaxations and 39 bands in r²SCAN. r²SCAN's barrier is from single points on the deciding structures, at 520 eV with 2×2×2 k-points. HSE06's adds to each of those the change from r²SCAN to HSE06 in the 64-site cell, where both relaxed the forms and the bands. HSE06 had no search of its own. The number of unpaired electrons was held, and a path on which it changes could be lower. A charged cell has a uniform background, and no correction, which would nearly cancel in a barrier. There is no zero-point, thermal, spin–orbit or added dispersion term.", "known_errors": "Against measured barriers of interstitials, r²SCAN missed 13 in covalent semiconductors, mostly silicon, by 0.11 eV on average (at worst 0.75 too low); 5 of H, Li and He in TiO₂, SnO₂ and In₂O₃ by 0.42 eV on average (at worst 1.15 too low); and 10 loosely measured ones, most in nitrides, by 0.43 eV on average (at worst 1.15 too low). HSE06 did about as well. None was of a halogen or in HfO₂, ZrO₂ or Al₂O₃, and a measured barrier can include trapping or be along a harder direction. The search can miss a lower form or path. A second one, with other random starts and twice the effort, moved 3 of 97 barriers by over 0.1 eV. VASP, on the same structures, came within 0.02 eV of 18 r²SCAN barriers of closed-shell defects in hosts with a gap, on average, and 0.11 at worst.", "migration_barrier_eV": {"r2SCAN": 0.66, "HSE06": 0.76}, "r2SCAN_barrier_is_for_travel": "in all three dimensions", "directions": {"about": "These are r²SCAN's as relaxed, and those by extent count from form A. Directions and planes are in the conventional cell, and stand for their equivalents, which together may span more dimensions than one path does. All but the lowest had a lighter search, and so are upper bounds.", "r2SCAN_barriers_by_extent_of_travel_eV": {"in all three dimensions": 0.62}}, "path": {"about": "Structures and energies here are r²SCAN's as relaxed, before the final single points, and energies count from form A. A letter stands for all of a form's copies by symmetry, and a hop may be taken either way. Up to five of the lowest forms are listed, with those on the path. Other atoms than those named may lie well off their sites.", "forms": {"A": {"r2SCAN_energy_eV": 0.0, "is": "Cr between the sites. Nearest to the guest are 6 Se at 2.68 to 2.84 Å and 4 Zn at 2.71 Å."}, "B": {"r2SCAN_energy_eV": 0.17, "is": "Cr between the sites. Nearest to the guest are 4 Se at 2.46 to 2.52 Å and 6 Zn at 2.97 to 3.01 Å."}, "C": {"r2SCAN_energy_eV": 0.5, "is": "Cr on a site of Zn, with a displaced Zn atom 2.9 Å from it. Nearest to the guest are 4 Se at 2.46 to 2.60 Å and 1 Zn at 2.88 Å."}, "D": {"r2SCAN_energy_eV": 0.88, "is": "Cr on a site of Zn, with a displaced Zn atom 2.7 Å from it. Nearest to the guest are 4 Se at 2.48 to 2.52 Å and 1 Zn at 2.70 Å."}}, "hops": [{"hop": 1, "between": ["B", "A"], "largest_moves": "Cr by 2.5 Å", "r2SCAN_energies_along_it_eV": [0.17, 0.38, 0.62, 0.46, 0.1, 0.0], "is_the_highest": true, "its_moments_or_occupations_change_on_the_way": true}], "a_sequence_of_hops_that_repeats": [1, 1], "at_the_highest_saddle": "Nearest to the guest are 3 Se at 2.41 to 2.45 Å and 3 Zn at 2.66 to 2.68 Å."}, "r2SCAN_as_relaxed_by_sites_in_the_supercell_eV": {"64": 0.67, "128": 0.62, "64, for the larger cell's form and saddle": 0.67}, "structures": {"about": "The cells are the host's r²SCAN ones. The atoms are those within 4.5 Å of the guest, in Å from it, as r²SCAN relaxed them. The saddle needn't lie beside the lowest form.", "space_group": "F-43m (216)", "conventional_cell_ang": [[5.666, 0.0, 0.0], [0.0, 5.666, 0.0], [0.0, 0.0, 5.666]], "supercell_ang": [[0.0, 11.332, 11.332], [11.332, 0.0, 11.332], [11.332, 11.332, 0.0]], "lowest_form": ["Cr 0.00 0.00 0.00", "Se 0.00 -2.68 0.00", "Se 0.00 2.68 0.01", "Zn 1.58 -1.50 -1.61", "Zn 1.58 1.50 1.61", "Zn -1.59 1.50 -1.60", "Zn -1.60 -1.50 1.60", "Se 2.82 0.00 0.00", "Se -2.82 0.00 0.00", "Se 0.00 0.00 -2.84", "Se 0.00 0.00 2.84"], "highest_saddle": ["Cr 0.00 0.00 0.00", "Se 2.20 0.70 -0.70", "Se -0.72 0.70 2.23", "Se -0.72 -2.23 -0.70", "Zn 0.74 2.39 0.90", "Zn 0.73 -0.90 -2.40", "Zn -2.43 -0.80 0.79", "Zn -2.12 2.08 -2.08", "Se -0.71 3.52 -0.67", "Se -0.71 0.67 -3.53", "Se 2.12 -2.15 2.15", "Se -3.58 0.69 -0.69", "Zn 3.61 -0.77 0.77", "Zn 0.74 -0.78 3.64", "Zn 0.74 -3.64 0.78"]}, "warnings_in_any_run_including_those_set_aside": {"cutoff_below_recommended": "The cutoff of 420 eV is below the recommended 500 eV.", "changed_orbitals": "An atom's p, d or f electrons moved to other orbitals or atoms between two SCF runs.", "changed_spin": "The magnetic moment of an atom or the cell changed by 0.3 Bohr magnetons between two SCF runs.", "neb_electronic_states": "The barrier may be based on energies from two different electronic states.", "neb_end_point": "The first end point has a residual force of 0.0525 eV/Å, so the barrier from this end point is underestimated."}, "run_times": ["a first look at one charge, with several r²SCAN relaxations side by side, in our DFT code (65 atoms): 2,899 s on 16 vCPUs (AMD EPYC).", "a stretch of the search, which is many r²SCAN relaxations and elastic bands, in our DFT code, 7 runs (65 to 129 atoms): 925 to 6,927 s each on 32 vCPUs (AMD EPYC).", "r²SCAN single point, in our DFT code, 4 runs (65 atoms): 63 to 338 s each on 16 vCPUs (AMD EPYC).", "r²SCAN single point, at the higher cutoff and on the finer mesh, in our DFT code, 3 runs (129 atoms): 377 to 678 s each on 16 vCPUs (AMD EPYC).", "relaxations in r²SCAN and then in HSE06, in our DFT code, 2 runs (65 atoms): 708 to 865 s each on 16 vCPUs (AMD EPYC).", "relaxations in r²SCAN and then in HSE06, in our DFT code (65 atoms): 980 s on 32 vCPUs (AMD EPYC).", "elastic bands in r²SCAN and then in HSE06, with their ends' relaxations, in our DFT code, 2 runs (65 atoms): 2,506 to 4,170 s each on 32 vCPUs (AMD EPYC, Intel Xeon).", "HSE06 single point, in our DFT code (65 atoms): 1,072 s on 16 vCPUs (AMD EPYC)."]}